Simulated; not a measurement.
{"formula": "YScPd", "space_group": "Pnma", "property": "surface energy and work function", "of": {"face": "(1 0 0)", "termination": "Pd, with Sc at 0.73 Å beneath it as cut"}, "method": {"name": "r²SCAN on a slab", "program": "our DFT code", "known_error": "In our r²SCAN tests, work functions were 0.2 eV too low on average and up to 0.7 (37 faces of 16 crystals), and five elements' mean surface energies within 21% of measurement; compounds' are untested."}, "notes": ["The surface stress is rough: in our test on one face of a metal, it went from 0.8 to 1.9 N/m with the mesh and the thickness.", "The cut parts a slightly buckled plane of atoms, and a face that ends in the whole plane can have very different values.", "The cut breaks 15.2 Y–Pd (2.82 to 3.12 Å), 15.2 Y–Sc (3.40 to 3.44 Å), 5.1 Sc–Pd (2.86 Å) and 5.1 Y–Y (3.69 Å) bonds per nm², for the two new faces together.", "The slab is bare and stoichiometric. A learned potential (PET-OMat) chose its cut and starting positions, from which r²SCAN relaxed it. A reconstruction may have been missed, and no other thickness was tried."], "structure": {"cell": {"a": 6.956, "b": 4.712, "c": 8.386}, "sites": [["Y", "4c", 0.0207, 0.25, 0.1762], ["Sc", "4c", 0.1387, 0.25, 0.5765], ["Pd", "4c", 0.2568, 0.25, 0.903]], "relaxed_in": "r²SCAN", "starting_structure": "a guess, made by putting other elements into another crystal's structure, and relaxing or resizing it with learned potentials", "slab": {"atoms": 24, "thickness_A": 13.9, "surface_cell": {"a": 4.71, "b": 8.39, "gamma": 90.0}}}, "values": {"surface_energy_J_per_m2": 1.35, "work_function_eV": 3.43, "tensile_surface_stress_averaged_over_directions_N_per_m": 0.8, "outer_atoms_move_out_from_slab_middle_A": {"Pd": -0.43}}, "ground_state": {"method": "r²SCAN", "program": "our DFT code", "energy_above_hull_meV_per_atom": 0, "magnetic_order": "none"}, "notes_on_the_results": {"notes": ["Another cut of this face gives 1.35 J/m².", "The remaining notes are on the crystal's structure and ground state.", "An estimate puts this formula's other structure higher. It rests on a stored DFT result in VASP's r²SCAN, shifted by a fit to the scale of our DFT code's r²SCAN. Only the shift depends on a structure that a learned potential relaxed."]}, "run_times": {"this_property": ["The learned potential PET-OMat, first guess at the structure, which DFT may not use (12 atoms): 10 s on 4 vCPUs (Intel Xeon).", "The learned potential PET-OMat, screening and relaxations of candidate slabs, 4 runs (at most 112 atoms): from 34 s (1 face) to 3.2 min (13 faces) on 16 vCPUs, summing to 5.5 min.", "Our DFT code, r²SCAN relaxation in a fixed cell, 4 runs (24 atoms, cell with vacuum): from 42 s (32 k-points, 5 steps) to 53 s (40 k-points, 5 steps) on 16 vCPUs (AMD EPYC), summing to 3.2 min.", "Our DFT code, r²SCAN single point, 7 runs: from 20 s (12 atoms, 840 k-points) to 49 s (24 atoms, 84 k-points, cell with vacuum) on 16 vCPUs (AMD EPYC), summing to 3.8 min.", "Together these used 3.4 vCPU-hours.", "These runs were for 4 cuts of its faces together."]}}